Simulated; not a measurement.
{"formula": "Sc4Mg3Ga", "space_group": "P4/mmm", "property": "orbital make-up of the electronic states", "method": {"name": "r²SCAN, with Löwdin's projections of the states", "program": "our DFT code", "known_error": "In our tests on 61 crystals, our DFT code and VASP agreed within 0.05 eV on a centre and 1 point on a share nine times in ten, but another choice of orbitals often changes a share by 10 to 60% of itself, and typically moves a centre by 0.1 eV, or by 0.3 for an early metal's d and 0.7 for a metal's p."}, "notes": ["Our DFT code projects the states on free atoms' orbitals, made orthogonal by Löwdin's method, and our own script averages over energy, so counts and shares are approximate.", "A shell's centre is the mean energy of the middle 80% of its filled states, over all its element's atoms, and its marks are the means around their 10% and 90% points. Its count includes its share of the bonds, so a formally empty shell has one too.", "Energies are from the Fermi level, and states are counted down to −17 eV. A shell may have gaps between its marks, so its centre is a mean and needn't be a level. Weight in a distant band can pull a mark far out, and the centre too.", "Densities of states are of both spins, and are converged to about 5%, except beside narrow peaks and in dips. Those at the Fermi level are averaged over about 0.1 eV, so beside a steep edge they take in its tail.", "The rest of the states lies in shells that aren't named, such as most elements' outer s, or in no orbital, as between the atoms. Most metals' empty p shells aren't projected on, so their neighbours' counts and shares take in part of that weight.", "The d shell of Sc is wide enough to take in part of the neighbours' states, so its weight in the filled states and at the Fermi level can be too high."], "caution": "The crystal's structure or ground state is in some doubt; see the notes after the results.", "values": {"filled_shells": {"Sc 3d": {"electrons_per_atom": 2.0, "centre_eV": -1.07, "lower_mark_eV": -3.1, "upper_mark_eV": -0.1}, "Ga 4s": {"electrons_per_atom": 1.3, "centre_eV": -6.43, "lower_mark_eV": -8.0, "upper_mark_eV": -3.3}, "Ga 4p": {"electrons_per_atom": 2.7, "centre_eV": -2.24, "lower_mark_eV": -5.0, "upper_mark_eV": -0.7}}, "states_at_the_fermi_level_per_eV_per_atom": 0.71, "mean_states_per_eV_per_atom_in_ranges_from_the_fermi_level": {"−1.5 to 0 eV": 0.77, "−0.3 to 0 eV": 0.95, "0 to 0.3 eV": 0.64, "0 to 1.5 eV": 0.93}, "shares_at_the_fermi_level_percent": {"Sc 3d": 75, "Ga 4p": 4, "the rest": 20}, "states_at_the_fermi_level_per_eV_per_atom_of_its_element": {"Sc 3d": 1.07, "Ga 4s": 0.014, "Ga 4p": 0.24}}, "structure": {"cell": {"a": 3.488, "c": 14.463}, "sites": [["Sc", "2g", 0, 0, 0.1324], ["Sc", "2g", 0, 0, 0.3905], ["Mg", "1c", 0.5, 0.5, 0], ["Mg", "2h", 0.5, 0.5, 0.2595], ["Ga", "1d", 0.5, 0.5, 0.5]], "relaxed_in": "r²SCAN", "starting_structure": "a calculated one from the Alexandria database"}, "ground_state": {"method": "r²SCAN", "program": "our DFT code", "energy_above_hull_meV_per_atom": 27, "magnetic_order": "ferromagnetic", "kind_of_order_is_decided_in_this_method": false}, "notes_on_the_results": {"notes": ["Within 1.5 eV of the Fermi level the density of states, per eV and atom and averaged over about 0.1 eV, is highest (1.26) at +1.05 eV. Within 1.5 eV of the Fermi level it is lowest (0.50) at the lower end of that range.", "The remaining notes are on the crystal's structure and ground state.", "The magnetic order is undecided, since the lowest states are too close to rank with confidence. DFT often gives a metal weak moments that the real one lacks, so this one's may not be real."]}, "run_times": {"this_property": ["Our DFT code, r²SCAN single point with density of states (16 atoms, 360 k-points, 1,900-point k-mesh for the density of states, spin-polarised): 3.3 min on 16 vCPUs (AMD EPYC)."]}}